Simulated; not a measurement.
{"formula": "CmO2", "space_group": "Fm-3m", "property": "orbital make-up of the electronic states", "method": {"name": "r²SCAN, with Löwdin's projections of the states", "program": "our DFT code", "known_error": "In our tests on 61 crystals, our DFT code and VASP agreed within 0.05 eV on a centre and 1 point on a share nine times in ten, but another choice of orbitals often changes a share by 10 to 60% of itself, and typically moves a centre by 0.1 eV, or by 0.3 for an early metal's d and 0.7 for a metal's p."}, "notes": ["Our DFT code projects the states on free atoms' orbitals, made orthogonal by Löwdin's method, and our own script averages over energy, so counts and shares are approximate.", "A shell's centre is the mean energy of the middle 80% of its filled states, over all its element's atoms, and its marks are the means around their 10% and 90% points. Its count includes its share of the bonds, so a formally empty shell has one too.", "What a shell has below the lowest energy that is counted, as in the 2s bands of N, O and F, is left out, so its count can be short.", "Energies are from the Fermi level, and states are counted down to −12 eV. A shell may have gaps between its marks, so its centre is a mean and needn't be a level. Weight in a distant band can pull a mark far out, and the centre too.", "In reality the 5f states of Cm are much changed by spin–orbit coupling and by correlation, which are left out, so their figures are only a rough guide.", "Densities of states are of both spins, and are converged to about 5%, except beside narrow peaks and in dips. Those at the Fermi level are averaged over about 0.1 eV, so beside a steep edge they take in its tail.", "The rest of the states lies in shells that aren't named, such as most elements' outer s, or in no orbital, as between the atoms. Most metals' empty p shells aren't projected on, so their neighbours' counts and shares take in part of that weight.", "The d shell of Cm is wide enough to take in part of the neighbours' states, so its weight in the filled states and at the Fermi level can be too high.", "The remaining notes are on the crystal's structure and ground state.", "Nearly all the compounds of Cm from which the hull is built are copies of like elements' compounds, so a missing competing phase is likelier than usual.", "A partly filled 5f shell has several states in r²SCAN, and a calculation can end in one that is up to 0.1 eV per atom above the lowest, with another gap and another ranking of the magnetic orders.", "The ground state's moments on curium are the spins alone, without the orbital moments that spin–orbit coupling brings. The real moments on curium, and their order, may be quite different, or they may vanish.", "r²SCAN can choose the wrong magnetic order in a metal."], "caution": "The crystal's structure or ground state is in some doubt; see the notes after the results.", "structure": {"cell": {"a": 5.42}, "sites": [["Cm", "4a", 0, 0, 0], ["O", "8c", 0.25, 0.25, 0.25]], "relaxed_in": "r²SCAN", "starting_structure": "a measured one from the Crystallography Open Database"}, "values": {"filled_shells": {"Cm 6d": {"electrons_per_atom": 1.3, "centre_eV": -3.57, "lower_mark_eV": -4.6, "upper_mark_eV": -1.7}, "Cm 5f": {"electrons_per_atom": 6.9, "centre_eV": -1.95, "lower_mark_eV": -3.2, "upper_mark_eV": -0.8}, "O 2p": {"electrons_per_atom": 4.7, "centre_eV": -2.78, "lower_mark_eV": -4.3, "upper_mark_eV": -0.9}}, "states_at_the_fermi_level_per_eV_per_atom": 0.64, "mean_states_per_eV_per_atom_in_ranges_from_the_fermi_level": {"−1.5 to 0 eV": 0.74, "−0.3 to 0 eV": 0.65, "0 to 0.3 eV": 0.55, "0 to 1.5 eV": 0.22}, "shares_at_the_fermi_level_percent": {"O 2p": 54, "Cm 5f": 41, "Cm 6d": 2, "the rest": 3}, "states_at_the_fermi_level_per_eV_per_atom_of_its_element": {"Cm 6d": 0.036, "Cm 5f": 0.8, "O 2p": 0.51}}, "ground_state": {"method": "r²SCAN", "program": "our DFT code", "energy_above_hull_meV_per_atom": 0, "magnetic_order": "ferromagnetic"}, "notes_on_the_results": {"notes": ["Within 1.5 eV of the Fermi level the density of states, per eV and atom and averaged over about 0.1 eV, is highest (1.99) at the lower end of that range. Within 1.5 eV of the Fermi level it is lowest (0.000) at the upper end of that range.", "The remaining notes are on the crystal's structure and ground state.", "r²SCAN puts the filled 5f levels of curium too high and the empty ones too low, which can close a gap, and then makes its magnetic order unreliable. Such salts are usually insulators, so the real crystal may well have a gap."]}, "run_times": {"this_property": ["Our DFT code, r²SCAN single point with density of states (3 atoms, 11×11×11 k-mesh, 21×21×21 k-mesh for the density of states, spin-polarised): 15 s on 4 vCPUs (AMD EPYC)."]}}